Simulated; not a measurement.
{"formula": "Mg4Pd2GeSi", "space_group": "P-6m2", "property": "electric field gradients and quadrupole couplings", "method": {"name": "r²SCAN", "program": "our DFT code", "known_error": "In our tests on 74 crystals, 83 quadrupole couplings of various elements lay typically 10% from the measured ones, and within 25% four times in five, though small ones can be far off."}, "notes": ["The gradients are for atoms at rest. Vzz is the tensor's principal value of largest size. A coupling is the size of eQVzz/h, for the isotope's tabulated quadrupole moment Q (Stone, IAEA, INDC(NDS)-0833, 2021). A site's number counts its element's sites in the structure's order."], "caution": "Some of these results are doubtful; see the notes after them.", "values": {"sites": {"Mg1": {"Vzz_1e21_V_per_m2": 0.07, "asymmetry": 0.0, "Vzz_axis": "along c (along its bonds to Mg and Pd)", "isotope": "25Mg", "quadrupole_coupling_size_MHz": 0.325, "highest_NQR_line_MHz": 0.098}, "Mg2": {"Vzz_1e21_V_per_m2": -0.05, "asymmetry": 0.0, "Vzz_axis": "along c (along its bonds to Mg and Pd)", "isotope": "25Mg", "quadrupole_coupling_size_MHz": 0.248, "highest_NQR_line_MHz": 0.074}, "Pd1": {"Vzz_1e21_V_per_m2": 6.35, "asymmetry": 0.0, "isotope": "105Pd", "quadrupole_coupling_size_MHz": 101, "highest_NQR_line_MHz": 30.4}, "Pd2": {"Vzz_1e21_V_per_m2": 6.12, "asymmetry": 0.0, "isotope": "105Pd", "quadrupole_coupling_size_MHz": 97.7, "highest_NQR_line_MHz": 29.3}, "Ge": {"Vzz_1e21_V_per_m2": 15.2, "asymmetry": 0.0, "isotope": "73Ge", "quadrupole_coupling_size_MHz": 72.2, "highest_NQR_line_MHz": 12.0}, "Si": {"Vzz_1e21_V_per_m2": 5.51, "asymmetry": 0.0}}}, "structure": {"cell": {"a": 4.336, "c": 8.583}, "sites": [["Mg", "2g", 0, 0, 0.3366], ["Mg", "2h", "1/3", "2/3", 0.1664], ["Pd", "1a", 0, 0, 0], ["Pd", "1d", "1/3", "2/3", 0.5], ["Ge", "1e", "2/3", "1/3", 0], ["Si", "1f", "2/3", "1/3", 0.5]], "relaxed_in": "r²SCAN", "starting_structure": "a calculated one from the Open Quantum Materials Database"}, "ground_state": {"method": "r²SCAN", "program": "our DFT code", "energy_above_hull_meV_per_atom": 100, "magnetic_order": "none"}, "notes_on_the_results": {"notes": ["The gradient at Pd1 and Pd2 is what is left of large parts that cancel. In our repeats of gradients over 0.3 × 10²¹ V/m² that passed our other checks, our DFT code's and VASP's sizes differed by over a quarter at 3 of 36 sites of Pd and 12 of 55 of Pt.", "At Pd1, Pd2, Ge and Si, a coarser mesh of k-points may change the gradient by up to a quarter, or by 0.04 × 10²¹ V/m² where it is small."]}, "run_times": {"this_property": ["Our DFT code, r²SCAN single point with electric field gradients (8 atoms, 3,610 k-points): 13 s on 16 vCPUs (AMD EPYC).", "Our DFT code, r²SCAN single point with electric field gradients (8 atoms, 1,800 k-points): 31 s on 4 vCPUs (AMD EPYC).", "Together these used 5.5 vCPU-minutes."]}}